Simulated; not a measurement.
{"formula": "Sc4Ni2PtAu", "space_group": "R-3m", "property": "electric field gradients and quadrupole couplings", "method": {"name": "r²SCAN", "program": "our DFT code", "known_error": "These runs use our DFT code's usual PAW data, as the ground state did."}, "notes": ["The gradients are for atoms at rest. Vzz is the tensor's principal value of largest size. A coupling is the size of eQVzz/h, for the isotope's tabulated quadrupole moment Q (Stone, IAEA, INDC(NDS)-0833, 2021). A site's number counts its element's sites in the structure's order.", "Spin–orbit coupling is left out, which can move the gradients at and beside Pt and Au. In our tests it moved some heavy elements' by next to nothing, and Bi's in Bi₂Se₃ by over half.", "We haven't compared a gradient at Pt with measurement, so the known error doesn't cover it.", "The gradients are those of the magnetic state, whose order, uneven filling of the orbitals or slight distortion can give a site a gradient or an asymmetry that the structure's symmetry forbids. Where it makes a site's atoms differ, the largest is given. An NQR line leaves out the hyperfine field of that order, which would split it."], "caution": "Some of these results are doubtful; see the notes after them.", "structure": {"cell": {"a": 4.591, "c": 22.582}, "sites": [["Sc", "6c", 0, 0, 0.1227], ["Sc", "6c", 0, 0, 0.3734], ["Ni", "6c", 0, 0, 0.2527], ["Pt", "3a", 0, 0, 0], ["Au", "3b", 0, 0, 0.5]], "relaxed_in": "r²SCAN", "starting_structure": "a calculated one from the Alexandria database"}, "values": {"sites": {"Sc1": {"Vzz_1e21_V_per_m2": -0.65, "asymmetry": 0.0, "isotope": "45Sc", "quadrupole_coupling_size_MHz": 3.47, "highest_NQR_line_MHz": 0.744}, "Sc2": {"Vzz_1e21_V_per_m2": 0.67, "asymmetry": 0.0, "isotope": "45Sc", "quadrupole_coupling_size_MHz": 3.57, "highest_NQR_line_MHz": 0.764}, "Ni": {"Vzz_1e21_V_per_m2": -0.17, "asymmetry": 0.0, "isotope": "61Ni", "quadrupole_coupling_size_MHz": 0.651, "highest_NQR_line_MHz": 0.325}, "Pt": {"Vzz_1e21_V_per_m2": 1.08, "asymmetry": 0.0}, "Au": {"Vzz_1e21_V_per_m2": -1.46, "asymmetry": 0.0, "Vzz_axis": "along c (towards a neighbouring Sc)", "isotope": "197Au", "quadrupole_coupling_size_MHz": 19.3, "highest_NQR_line_MHz": 9.67}}}, "ground_state": {"method": "r²SCAN", "program": "our DFT code", "energy_above_hull_meV_per_atom": 24, "magnetic_order": "antiferromagnetic", "kind_of_order_is_decided_in_this_method": false}, "notes_on_the_results": {"notes": ["By Löwdin's projections in our DFT code, Au's d orbitals hold 9.56 electrons, and dxy + dx²−y² − (dxz + dyz)/2 − dz² is 0.00, with z along the axis of Vzz. These counts move charge from anions to cations, so they compare only between sites with like neighbours, and to about 0.03 electron. A positive imbalance makes Vzz more positive, but uneven p orbitals, which aren't counted, often outweigh it.", "The gradient at Pt is what is left of large parts that cancel.", "The gradient at Au is less sure than the known error says. Those of linear gold(I) were 11 to 38% too small, and those of square-planar gold(III) up to 1.9 mm/s off, most of all where the measured one is near zero.", "The gradient at Ni is less sure than the known error says. In our repeats of gradients over 0.3 × 10²¹ V/m² that passed our other checks, our DFT code's and VASP's sizes differed by over a quarter at 17 of 48 sites of Ni, against 4% of the sites of most other elements.", "At Sc1, Sc2, Ni and Pt, a coarser mesh of k-points may change the gradient by up to a quarter, or by 0.04 × 10²¹ V/m² where it is small.", "The remaining notes are on the crystal's structure and ground state.", "The magnetic order is undecided, since the lowest states are too close to rank with confidence. Only some starts reach its moments, and DFT often gives such a metal moments that the real one lacks, so this one's may not be real."]}, "run_times": {"this_property": ["Our DFT code, r²SCAN single point with electric field gradients (8 atoms, 2,916 k-points, spin-polarised): 95 s on 16 vCPUs (Intel Xeon).", "Our DFT code, r²SCAN single point with electric field gradients on a coarser k-mesh as a check (8 atoms, 1,372 k-points, spin-polarised): 4.6 min on 4 vCPUs (Intel Xeon).", "Our DFT code, r²SCAN single point (8 atoms, 864 k-points, spin-polarised): 59 s on 16 vCPUs (AMD EPYC).", "Together these used 60 vCPU-minutes."]}}